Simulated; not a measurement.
{"formula": "SrLa2Pd2", "space_group": "P4/mbm", "property": "relaxed structure and formation energy", "method": {"name": "r²SCAN", "program": "dft", "known_error": "On alloys and other crystals with few anions or none in our tests, it missed measured formation enthalpies by 0.05 eV per atom and volumes by 1.5% on average. Its competing phases and elements may have used any of our builds. Put on one zero, their energies agreed within 0.13 meV per atom in nine of ten, but about one magnetic run in fifty ended in another state."}, "notes": ["A learned potential took the relaxation's first steps, and DFT finished it. No distortion of lower symmetry was looked for, except any that an order of spins or orbitals brings, so the crystal may be unstable against one.", "The hull is built from a list of measured and predicted phases of these elements, in the same method. Most of those were relaxed by a learned potential and then loosely by DFT, which in a few left the potential's cell as it was.", "In our tests the cohesive energies of 22 transition metals missed by 0.4 eV per atom on average, and a compound carries its elements' errors in proportion.", "The states at the Fermi level are averaged over about 0.1 eV.", "Our list of phases has no other structure of this formula, so none was compared."], "values": {"formation_energy_eV_per_atom": -0.591, "energy_above_hull_meV_per_atom": 84, "cohesive_energy_eV_per_atom": 4.16, "band_gap_eV": 0.0, "states_at_fermi_level_per_eV_per_atom": 0.8, "unenhanced_sommerfeld_coefficient_mJ_per_K2_per_mol_of_atoms": 1.89, "density_g_per_cm3": 6.77, "volume_Å3_per_atom": 28.36, "magnetic_order": "none", "dimensions_of_bonding": 3, "is_polar": false, "nearest_neighbours_Å": {"Pd–Pd": 2.99, "La–Pd": 3.16, "Sr–Pd": 3.23}, "neighbours": {"Sr": "4 Pd at 3.23 Å and 8 La at 3.74 Å", "La": "6 Pd (4 at 3.16 and 2 at 3.25 Å), 1 La at 3.65 Å and 4 Sr at 3.74 Å", "Pd": "1 Pd at 2.99 Å, 6 La (4 at 3.16 and 2 at 3.25 Å) and 2 Sr at 3.23 Å"}, "lowest_mixture_of_other_formulas": [{"formula": "LaPd", "space_group": "Cmcm", "share_of_atoms": 0.8, "formation_energy_eV_per_atom": -0.844, "structure_is_from": "the Materials Project"}, {"formula": "Sr", "share_of_atoms": 0.2}], "energy_above_that_mixture_meV_per_atom": 84}, "structure": {"cell": {"a": 8.212, "c": 4.206}, "sites": [["Sr", "2a", 0, 0, 0], ["La", "4h", 0.1572, 0.6572, 0.5], ["Pd", "4g", 0.3711, 0.8711, 0]], "relaxed_in": "r²SCAN", "before_relaxation": {"source": "a calculated one from the Alexandria database", "space_group": "P4/mbm", "cell": {"a": 8.283, "c": 4.164}, "sites": [["Sr", "2a", 0, 0, 0], ["La", "4h", 0.1575, 0.6575, 0.5], ["Pd", "4g", 0.37, 0.87, 0]]}}, "notes_on_the_results": {"notes": ["The formation energy is relative to fcc Sr (ferromagnetic in r²SCAN, unlike the real metal; the moments lower that metal by about 8 meV per Sr atom), double hcp La and fcc Pd (ferromagnetic in r²SCAN, unlike the real metal; the moments lower that metal by about 10 meV per Pd atom).", "No lower state came from starting with parallel or opposed spins."]}, "run_times": {"relaxation_and_ground_state": ["The learned potential PET-MAD, first guess at the structure, which DFT may not use (10 atoms): 14 s on 4 vCPUs (AMD EPYC).", "r²SCAN single point, 10 runs: from 8 s (10 atoms, 108 k-points, light settings) to 44 s (20 atoms, 54 k-points, spin-polarised, light settings) on 4 vCPUs (AMD EPYC), summing to 4.1 min.", "r²SCAN single point (20 atoms, 54 k-points, spin-polarised, light settings): 22 s on 16 vCPUs (AMD EPYC).", "r²SCAN relaxation (10 atoms, 160 k-points, 5 steps): 11 s on 16 vCPUs (AMD EPYC).", "r²SCAN single point with band energies (10 atoms, 160 k-points, bands at 103 k-points): 15 s on 16 vCPUs (AMD EPYC).", "Together these used 30 vCPU-minutes."]}}